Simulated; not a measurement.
{"formula": "Sr2RhTaO6", "space_group": "I4/m", "property": "point defect", "of": {"defect": "Li on Sr's site"}, "method": {"name": "HSE06 supercell at one k-point, with the atoms held where r²SCAN left them after a search in PBEsol, and corrected for its size", "program": "VASP 6.6.1, with our DFT code for the band gap and the permittivities, and pydefect 0.10.1 for the correction"}, "notes": ["Charges from +1 to −1 were calculated, in a supercell of 60 atoms whose images lie 9.7 Å apart. There, at one mean-value k-point, away from Γ, VASP relaxed nine defect structures with PBEsol, and then, with r²SCAN, the best at each charge that the defect held. A relaxation stops, often at its first step in the second functional, once it is predicted to gain under 4 meV more in the first or 8 meV in the second, and that gain is counted. One that runs out of steps may have up to 50 meV left. The size correction (after Kumagai and Oba) uses a static permittivity of 18 to 21 by axis.", "Only the nearest neighbours are listed, so longer bonds may be left out.", "In such a compound of Rh and Ta, HSE06's gap may be too wide as well as too narrow, and the levels' depths err with it.", "The remaining notes are on the crystal's structure and ground state.", "In our tests on compounds of Rh, Ir, Pd, Pt or Au with oxygen or a halogen, the gap in r²SCAN was typically 30 to 50% narrower than HSE06's, which may itself be too wide."], "caution": "Some of these results are doubtful; see the notes after them.", "structure": {"cell": {"a": 5.593, "c": 8.001}, "sites": [["Sr", "4d", 0, 0.5, 0.25], ["Rh", "2a", 0, 0, 0], ["Ta", "2b", 0, 0, 0.5], ["O", "4e", 0, 0, 0.2534], ["O", "8h", 0.2157, 0.2913, 0]], "relaxed_in": "r²SCAN", "starting_structure": "a calculated one, made by putting other elements into a structure from the Materials Project or the Crystallography Open Database and relaxing it with the learned potential PET-OMat"}, "values": {"host_band_gap_eV": 3.02, "stable_charges": null, "transition_levels": [{"charges": "0/-1", "above_valence_band_eV": null, "below_conduction_band_eV": null}]}, "ground_state": {"method": "r²SCAN", "program": "our DFT code", "energy_above_hull_meV_per_atom": 0, "magnetic_order": "none"}, "notes_on_the_results": {"notes": ["VASP then ran HSE06 on two of the defect's structures and on the perfect cell, with the atoms held. Those are the states that were stable in r²SCAN or might become so, and the hybrid hasn't tested any other charge. The valence-band top is the perfect cell's highest level, moved by r²SCAN's step from its k-point to the true top, and the gap of 3.0 eV is HSE06's by our DFT code. These values leave out spin–orbit coupling, which narrows the ground state's gap by 0.04 eV.", "The study in r²SCAN has these doubts. A hole traps itself beside it by 0.29 eV, and in the perfect crystal by 0.22 eV, so the defect hardly binds it, and the energy and levels at a charge of 0 aren't counted. The hybrid ran only on its structures, so a level beside a charge of 0 isn't settled here either.", "As the Fermi level rises through the gap, the defect's charge seems to go from 0 to −1. (0/−1) isn't settled, and came out 0.32 eV above the valence-band top and 2.70 eV below the conduction-band bottom. No positive state was found to be stable in the gap (but no starting structure put a second hole into the first one's distortion).", "Counting from the valence-band top, the study from r²SCAN's energies, in the same gap, has (0/−1) at 0.29 eV. That study's energy at a charge of 0 isn't plain r²SCAN's, whose self-interaction tends to spread a carrier. The trapped hole's energy is taken from its orbital, as calculated in the same structure without that carrier. Not all of that study's levels are settled.", "At a charge of −1, it has 6 O at 2.27 to 2.65 Å, where Sr had 12 O at 2.61 to 3.03 Å (of which 6 O are now 3.26 to 3.64 Å away), and lies 0.8 Å off the site. At a charge of 0, with one unpaired electron and 58% of the atoms' spin on one Rh, it has 6 O at 2.28 to 2.68 Å, where Sr had 12 O at 2.61 to 3.03 Å (of which 6 O are now 3.24 to 3.61 Å away), and lies 0.8 Å off the site.", "Another form of this crystal is 1 meV per atom lower, so this one may be unstable to a distortion that this supercell can't hold."], "on_the_method": {"known_error": "Only two deep acceptors' levels were checked, which were 0.06 and 0.13 eV deeper than measured."}}, "run_times": {"this_property": ["Our DFT code, HSE06 single point with band energies (10 atoms, 4×4×4 k-mesh, bands at 3 k-points): 24 s on 16 vCPUs (AMD EPYC).", "Our DFT code, r²SCAN single point with band energies (10 atoms, 6×6×6 k-mesh, bands at 4 k-points): 12 s on 4 vCPUs (AMD EPYC).", "Our DFT code, r²SCAN DFPT Γ-point phonons, permittivity and Born charges with their ground state (10 atoms, 5×5×5 k-mesh, further k-points of its own for the field's response): 26 s on 16 vCPUs (AMD EPYC).", "pydefect, finite-size charge corrections, 14 runs: 2 to 3 s each on 4 vCPUs, summing to 29 s.", "Its runs, timed or not, include those on the perfect crystal, and the semilocal search for the defect's structures."]}}